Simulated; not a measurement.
{"formula": "BaNbAs", "space_group": "P4/nmm", "property": "plasma frequency and Fermi velocity", "method": {"name": "r²SCAN+rVV10", "program": "The DFT code and BoltzTraP2 26.3.1", "known_error": "In our tests on 28 metals, its plasma frequencies missed the measured ones by 13% in the median and were mostly too high, most of all in the magnets Fe and FeSn, at 1.7 and 2.6 times the measured."}, "notes": ["BoltzTraP2 interpolated the bands from 4908 irreducible k-points. The sums over the Fermi surface are at 300 K, without spin–orbit coupling. The plasma frequency is Drude's, unscreened. All electrons are taken to have one mean free path λ, which isn't calculated. Correlations that make electrons heavier are left out."], "structure": {"origin_choice": 2, "cell": {"a": 4.039, "c": 11.071}, "sites": [["Ba", "2c", 0.25, 0.25, 0.3024], ["Nb", "2a", 0.75, 0.25, 0], ["As", "2c", 0.25, 0.25, 0.8385]], "relaxed_in": "r²SCAN+rVV10", "starting_structure": "a calculated one from the Alexandria database"}, "values": {"plasma_frequency_eV": 2.33, "rms_fermi_velocity_1e5_m_per_s": 4.78, "resistivity_times_mean_free_path_1e-16_ohm_m2": 47.6, "lowest_plasma_frequency_eV": 1.04, "highest_plasma_frequency_eV": 2.75, "resistivity_times_mean_free_path_along_best_axis_1e-16_ohm_m2": 35.2, "resistivity_times_mean_free_path_along_worst_axis_1e-16_ohm_m2": 160}, "ground_state": {"method": "r²SCAN+rVV10", "program": "dft", "energy_above_hull_meV_per_atom": 107, "magnetic_order": "none"}, "notes_on_the_results": {"notes": ["The plasma frequency is 2.75 eV in the ab plane and 1.04 along c, with a root mean square of 2.33. On their own k-mesh, these sums have 0.27 states per eV and atom at the Fermi level.", "The resistivity times λ is 35.2 × 10⁻¹⁶ Ω m² in the ab plane and 160 along c, with a harmonic mean of 47.6."]}, "run_times": {"this_property": ["r²SCAN+rVV10 single point with band energies (6 atoms, 256 k-points, bands at 50 k-points): 10 s on 4 vCPUs (AMD EPYC).", "r²SCAN+rVV10 single point with band energies, 11 runs (6 atoms, 256 k-points): from 6 s (bands at 126 k-points) to 22 s (bands at 1,836 k-points) on 16 vCPUs, summing to 2.4 min.", "BoltzTraP2, band interpolation and Boltzmann transport, 5 runs (6 atoms, 4 bands): from 3 s (50 irreducible k-points) to 30 s (1,836 irreducible k-points) on 4 vCPUs (AMD EPYC), summing to 47 s.", "BoltzTraP2, band interpolation and Boltzmann transport (6 atoms, 4 bands, 4,908 irreducible k-points): 1.9 min on 32 vCPUs (AMD EPYC).", "Together these used 1.7 vCPU-hours."]}}